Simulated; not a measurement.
{"formula": "Ba2GeSe4", "space_group": "P2_1/m", "property": "effective masses", "method": {"name": "r²SCAN+rVV10 without spin–orbit coupling or phonons, as the bare bands' conductivity masses, averaged over each edge's carriers at 300 K", "program": "The DFT code and BoltzTraP2 26.3.1", "known_error": "In our tests against HSE06 with spin–orbit coupling, r²SCAN's mean masses were 8% off for the electrons of 12 semiconductors and 13% off for the holes of nine, which were mostly too light."}, "notes": ["A carrier's mass is the harmonic mean over directions.", "The distance to the next band is the least at one k-point, among the states within 0.1 eV of the edge.", "The remaining notes are on the crystal's structure and ground state.", "The gap in r²SCAN+rVV10 is typically 20 to 30% too narrow, by our tests."], "structure": {"cell": {"a": 7.001, "b": 7.081, "c": 9.173, "beta": 109.15}, "sites": [["Ba", "2e", 0.2135, 0.25, 0.0463], ["Ba", "2e", 0.2852, 0.25, 0.577], ["Ge", "2e", 0.7934, 0.25, 0.2111], ["Se", "2e", 0.5866, 0.25, 0.3681], ["Se", "2e", 0.6311, 0.25, 0.9409], ["Se", "4f", 0.0114, 0.5097, 0.2735]], "relaxed_in": "r²SCAN+rVV10", "starting_structure": "a measured one from the Crystallography Open Database"}, "values": {"electron_mass_mₑ": 0.54, "electron_masses_by_direction_mₑ": {"along b": 0.32, "at 24° from c": 0.52, "at 24° from the normal to the bc plane": 1.8}, "electron_density_of_states_mass_mₑ": 0.58, "effective_density_of_conduction_states_at_300_K_per_cm3": 1.1e+19, "conduction_bottom_at": "Γ", "distance_to_the_next_conduction_band_eV": 0.44, "hole_mass_mₑ": 0.57, "hole_masses_by_direction_mₑ": {"along b": 0.21, "at 4° from the normal to the bc plane": 3.3, "at 4° from c": 5.5}, "hole_density_of_states_mass_mₑ": 1.4, "effective_density_of_valence_states_at_300_K_per_cm3": 4e+19, "valence_top_at": "Γ", "distance_to_the_next_valence_band_eV": 0.13}, "ground_state": {"method": "r²SCAN+rVV10", "program": "dft", "energy_above_hull_meV_per_atom": 0, "magnetic_order": "none"}, "run_times": {"this_property": ["r²SCAN+rVV10 single point with band energies, 6 runs (14 atoms, 24 k-points): from 10 s (bands at 42 k-points) to 33 s (bands at 320 k-points) on 16 vCPUs (AMD EPYC), summing to 2.4 min.", "BoltzTraP2, band interpolation and Boltzmann transport (14 atoms, 6 bands, 672 irreducible k-points): 20 s on 4 vCPUs (AMD EPYC).", "Together these used 39 vCPU-minutes."]}}